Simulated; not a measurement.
{"formula": "Ni3Rh2Cu", "space_group": "Fddd", "property": "plasma frequency and Fermi velocity", "method": {"name": "r²SCAN", "program": "The DFT code and BoltzTraP2 26.3.1", "known_error": "In our tests on 28 metals, its plasma frequencies missed the measured ones by 13% in the median and were mostly too high, most of all in the magnets Fe and FeSn, at 1.7 and 2.6 times the measured."}, "notes": ["BoltzTraP2 interpolated the bands from 1758 irreducible k-points. The sums over the Fermi surface are at 300 K, without spin–orbit coupling. The plasma frequency is Drude's, unscreened. All electrons are taken to have one mean free path λ, which isn't calculated. Correlations that make electrons heavier are left out.", "These are the figures of the magnetic order that is given, and can change much with that order.", "The remaining notes are on the crystal's structure and ground state.", "r²SCAN can give a metal moments that are too large, or that the real one lacks, and can choose the wrong order."], "caution": "The crystal's structure or ground state is in some doubt; see the notes after the results.", "values": {"plasma_frequency_eV": 3.7, "rms_fermi_velocity_1e5_m_per_s": 2.67, "resistivity_times_mean_free_path_1e-16_ohm_m2": 12.5, "lowest_plasma_frequency_eV": 3.37, "highest_plasma_frequency_eV": 3.89, "resistivity_times_mean_free_path_along_best_axis_1e-16_ohm_m2": 11.7, "resistivity_times_mean_free_path_along_worst_axis_1e-16_ohm_m2": 13.1, "spin_polarisation_of_current_percent": 35}, "structure": {"origin_choice": 2, "cell": {"a": 5.155, "b": 7.263, "c": 15.325}, "sites": [["Ni", "8a", 0.125, 0.125, 0.125], ["Ni", "16g", 0.125, 0.125, 0.4589], ["Rh", "16g", 0.125, 0.125, 0.2928], ["Cu", "8b", 0.125, 0.125, 0.625]], "relaxed_in": "r²SCAN", "starting_structure": "a calculated one from the Alexandria database"}, "ground_state": {"method": "r²SCAN", "program": "dft", "energy_above_hull_meV_per_atom": 40, "magnetic_order": "ferromagnetic"}, "notes_on_the_results": {"notes": ["The plasma frequency is 3.89 eV along c, 3.81 along a and 3.37 along b, with a root mean square of 3.70.", "The resistivity times λ is 11.7 × 10⁻¹⁶ Ω m² along a, 12.7 along c and 13.1 along b, with a harmonic mean of 12.5.", "The mean plasma frequency is 3.03 eV for the majority spin and 2.11 eV for the minority spin, which add in squares. In these sums the two spins have 0.15 and 0.72 states per eV and atom, with root-mean-square velocities of 5.27 and 1.68 × 10⁵ m/s. With one relaxation time, the current's spin polarisation is 35%, in favour of the majority spin.", "The remaining notes are on the crystal's structure and ground state.", "The ground state leaves out spin–orbit coupling, which is strong on Rh, and can change or remove the moments, and with them the order and any gap."]}, "run_times": {"this_property": ["r²SCAN single point with band energies, 13 runs (12 atoms, 720 k-points, spin-polarised): from 36 s (bands at 293 k-points) to 58 s (bands at 320 k-points) on 16 vCPUs (AMD EPYC), summing to 9.9 min.", "BoltzTraP2, band interpolation and Boltzmann transport, 4 runs (12 atoms, 27 bands): from 17 s (104 irreducible k-points) to 45 s (1,758 irreducible k-points) on 4 vCPUs (AMD EPYC), summing to 97 s.", "Together these used 2.7 vCPU-hours."]}}